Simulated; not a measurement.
{"formula": "TaGeAs", "space_group": "P4/nmm", "property": "relaxed structure and formation energy", "method": {"name": "r²SCAN", "program": "dft", "known_error": "On compounds other than oxides and halides in our tests, it missed measured formation enthalpies by 0.06 eV per atom and volumes by 1.6% on average. Its competing phases and elements may have used any of our builds. Put on one zero, their energies agreed within 0.13 meV per atom in nine of ten, but about one magnetic run in fifty ended in another state."}, "notes": ["A learned potential took the relaxation's first steps, and DFT finished it. No distortion of lower symmetry was looked for, except any that an order of spins or orbitals brings, so the crystal may be unstable against one.", "The values with spin–orbit coupling rest on a further run, with no atom moved. All the others leave it out.", "The hull is built from a list of measured and predicted phases of these elements, in the same method. Most of those were relaxed by a learned potential and then loosely by DFT, which in a few left the potential's cell as it was.", "In our tests the cohesive energies of 22 transition metals missed by 0.4 eV per atom on average, and a compound carries its elements' errors in proportion.", "The states at the Fermi level are averaged over about 0.1 eV.", "The formation energy is relative to bcc Ta, diamond Ge and black As (not its usual form).", "Our list of phases has no other structure of this formula, so none was compared."], "values": {"formation_energy_eV_per_atom": -0.391, "energy_above_hull_meV_per_atom": 33, "cohesive_energy_eV_per_atom": 5.29, "band_gap_eV": 0.0, "states_at_fermi_level_per_eV_per_atom": 0.26, "unenhanced_sommerfeld_coefficient_mJ_per_K2_per_mol_of_atoms": 0.61, "density_g_per_cm3": 10.74, "volume_Å3_per_atom": 16.93, "magnetic_order": "none", "formation_energy_with_spin_orbit_eV_per_atom": -0.388, "band_gap_with_spin_orbit_eV": 0.0, "states_at_fermi_level_with_spin_orbit_per_eV_per_atom": 0.28, "dimensions_of_bonding": 3, "is_polar": false, "nearest_neighbours_Å": {"Ge–Ge": 2.54, "Ta–As": 2.73}, "neighbours": {"Ta": "5 As (4 at 2.73 and 1 at 2.75 Å), 4 Ge at 2.74 Å and 4 Ta at 3.59 Å", "Ge": "4 Ge at 2.54 Å and 4 Ta at 2.74 Å", "As": "5 Ta (4 at 2.73 and 1 at 2.75 Å) and 4 As at 3.08 Å"}, "lowest_mixture_of_other_formulas": [{"formula": "TaAs", "space_group": "I4_1md", "share_of_atoms": 0.667, "formation_energy_eV_per_atom": -0.636, "structure_is_from": "the Materials Project"}, {"formula": "Ge", "share_of_atoms": 0.333}], "energy_above_that_mixture_meV_per_atom": 33}, "structure": {"origin_choice": 2, "cell": {"a": 3.588, "c": 7.89}, "sites": [["Ta", "2c", 0.25, 0.25, 0.2622], ["Ge", "2a", 0.75, 0.25, 0], ["As", "2c", 0.25, 0.25, 0.6102]], "relaxed_in": "r²SCAN", "before_relaxation": {"source": "a calculated one, made by putting other elements into a structure from the Materials Project or the Crystallography Open Database and relaxing it with the learned potential PET-OMat", "space_group": "P4/nmm", "origin_choice": 2, "cell": {"a": 3.614, "c": 7.94}, "sites": [["Ta", "2c", 0.25, 0.25, 0.2618], ["Ge", "2a", 0.75, 0.25, 0], ["As", "2c", 0.25, 0.25, 0.612]]}}, "notes_on_the_results": {"notes": ["Through its 5 As, Ta shares edges with 8 Ta, and corners with 4 Ta (Ta–As–Ta 137°). That count leaves out Ge.", "The relaxed crystal is itself among the listed phases, one built by analogy.", "No lower state came from starting with parallel spins.", "It has no gap, as the valence and conduction bands overlap, by at least 0.41 eV.", "With spin–orbit coupling it has no gap, as the valence and conduction bands overlap by at least 0.49 eV. Without it there is none, as they overlap by at least 0.41 eV. The two overlaps come from different k-points, so a change in them needn't all be the coupling's."]}, "run_times": {"relaxation_and_ground_state": ["The learned potential PET-MAD, first guess at the structure, which DFT may not use (6 atoms): 8 s on 4 vCPUs (AMD EPYC).", "r²SCAN single point, 5 runs (6 atoms): from 5 s (294 k-points, light settings) to 12 s (968 k-points) on 4 vCPUs (AMD EPYC), summing to 42 s.", "r²SCAN relaxation (6 atoms, 384 k-points, 6 steps): 16 s on 4 vCPUs (AMD EPYC).", "r²SCAN single point with band energies, 3 runs (6 atoms, 432 k-points): from 11 s (bands at 36 k-points) to 20 s (bands at 205 k-points) on 4 vCPUs (AMD EPYC), summing to 42 s.", "r²SCAN single point with band energies (6 atoms, 432 k-points, bands at 615 k-points): 10 s on 16 vCPUs (AMD EPYC).", "r²SCAN single point with density of states (6 atoms, 216 k-points, 1,728-point k-mesh for the density of states): 14 s on 4 vCPUs (AMD EPYC).", "r²SCAN+SOC single point with density of states (6 atoms, 216 k-points, 1,728-point k-mesh for the density of states): 14 s on 16 vCPUs (AMD EPYC).", "r²SCAN+SOC single point with band energies (6 atoms, 216 k-points, bands at 13 k-points): 17 s on 4 vCPUs (AMD EPYC).", "Together these used 16 vCPU-minutes."]}}